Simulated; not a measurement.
{"formula": "K2ZrSi3O9", "space_group": "P6_3/m", "property": "large polarons", "method": {"name": "r²SCAN, by Fröhlich's model and Feynman's solution of it, from the band masses, the Born charges and the vibrations at Γ", "program": "dft", "known_error": "In our tests on six simple semiconductors and halides, the electrons' coupling lay within 20% of the value that follows from measurements in five (listed by Devreese, arXiv:cond-mat/0004497) and was half of it in CuCl (whose measured phonon we took from memory), and holes, edges of d or f bands and compounds of Pb, Bi or Po weren't tested."}, "notes": ["Masses are in electron masses, at the polar phonons' energy from each band edge, and α is the Fröhlich coupling. The model leaves out short-range forces, which can trap a carrier whatever its α.", "The remaining notes are on the crystal's structure and ground state.", "The gap in r²SCAN is typically 20 to 30% too narrow, by our tests."], "values": {"electron_frohlich_coupling": 3.1, "electron_polaron_binding_meV": 187, "electron_polaron_mass_m_e": 1.1, "hole_frohlich_coupling": 10.7, "hole_polaron_binding_meV": null, "hole_polaron_mass_m_e": null, "mean_longitudinal_polar_phonon_meV": 58}, "structure": {"cell": {"a": 6.927, "c": 10.242}, "sites": [["K", "4f", "1/3", "2/3", 0.0547], ["Zr", "2b", 0, 0, 0], ["Si", "6h", 0.3859, 0.1241, 0.25], ["O", "6h", 0.4841, 0.3949, 0.25], ["O", "12i", 0.0161, 0.7611, 0.6167]], "relaxed_in": "r²SCAN", "starting_structure": "a measured one from the Crystallography Open Database"}, "ground_state": {"method": "r²SCAN", "program": "dft", "energy_above_hull_meV_per_atom": 0, "magnetic_order": "none"}, "notes_on_the_results": {"notes": ["ε∞ is 2.71 and ε₀ is 9.00, and 1/ε∞ − 1/ε₀, as a mean over directions, is 0.258. The longitudinal polar modes that screen most lie between 16 and 137 meV. One mean stands for them only roughly.", "Electrons, at Γ: the conductivity mass is 0.54, and α uses ⟨√m⟩² = 0.53. Summed over the polar modes, α is 3.10, and with a mean phonon of 58 meV the length √(ħ/2mω) is 11.2 Å. The polaron is bound by 187 meV, and its mass is 1.1.", "Holes, at M: the conductivity mass is 5.9, and α uses ⟨√m⟩² = 6.2. Summed over the polar modes, α is 10.69, and with a mean phonon of 58 meV the length √(ħ/2mω) is 3.3 Å. The polaron is bound by 865 meV, and its mass is 1400. With the band's anisotropy, the coupling adds to the polaron's mass, to first order, as α = 13.74 would in a round band. By direction and band, the masses run from about 2.7 to 23 or more, so one mass stands for them only roughly. The polaron's binding and mass count as no value, since so strongly coupled a carrier may well trap itself and hop, which a large polaron's model doesn't describe.", "Each band within 0.12 eV of an edge is calculated out to 0.4 Å⁻¹ from it, and interpolated smoothly between the calculated directions. The conductivity mass is from the carriers' mean squared speed in those bands, by Boltzmann's weights. Their kT is set to two fifths of the phonons' energy, so that a parabolic band's current would be carried at that energy.", "For the coupling and the range of masses, a band is taken as a parabola in each direction, which understates α and the polaron's mass where it flattens further out. Where it doesn't reach the phonons' energy, the parabola is fitted where it comes nearest to that, and is rough. In the coupling, a split-off band counts by its Boltzmann factor at 300 K, or is left out if it's over 0.04 eV away and flat in some direction. A polaron's mass is the conductivity mass times the factor that Feynman's whole solution gives for the ellipsoid that best fits its band."]}, "run_times": {"this_property": ["r²SCAN DFPT Γ-point phonons, permittivity and Born charges with their ground state (30 atoms, 48 k-points, further k-points of its own for the field's response): 2.6 min on 16 vCPUs (Intel Xeon).", "r²SCAN single point with band energies, 2 runs (30 atoms, 48 k-points): 19 s (bands at 49 k-points) and 29 s (bands at 91 k-points) on 16 vCPUs (Intel Xeon).", "Together these used 55 vCPU-minutes."]}}